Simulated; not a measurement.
{"formula": "Sr2Co2O5", "space_group": "Ima2", "property": "plasma frequency and Fermi velocity", "method": {"name": "r²SCAN+U (U = 2.3 eV on Co)", "program": "The DFT code and BoltzTraP2 26.3.1", "known_error": "In our tests on 28 metals, its plasma frequencies missed the measured ones by 13% in the median and were mostly too high, most of all in the magnets Fe and FeSn, at 1.7 and 2.6 times the measured."}, "notes": ["BoltzTraP2 interpolated the bands from 1024 irreducible k-points. The sums over the Fermi surface are at 300 K, without spin–orbit coupling. The plasma frequency is Drude's, unscreened. All electrons are taken to have one mean free path λ, which isn't calculated. Correlations that make electrons heavier are left out.", "These figures depend on the U, and this method can leave a real Mott insulator metallic.", "These are the figures of the magnetic order that is given, and can change much with that order.", "The remaining notes are on the crystal's structure and ground state.", "A real form can lie above another if it is made at high pressure or temperature. DFT can also misrank two forms, as r²SCAN puts rutile above anatase, and hcp Co above bcc.", "r²SCAN+U can choose the wrong magnetic order, or give one to a crystal that really has none."], "caution": "The crystal's structure or ground state is in some doubt; see the notes after the results.", "values": {"plasma_frequency_eV": 1.46, "rms_fermi_velocity_1e5_m_per_s": 1.69, "resistivity_times_mean_free_path_1e-16_ohm_m2": 71.2, "lowest_plasma_frequency_eV": 0.26, "highest_plasma_frequency_eV": 1.82, "resistivity_times_mean_free_path_along_best_axis_1e-16_ohm_m2": 44.2, "resistivity_times_mean_free_path_along_worst_axis_1e-16_ohm_m2": 413, "spin_polarisation_of_current_percent": -83}, "structure": {"cell": {"a": 16.097, "b": 5.471, "c": 5.367}, "sites": [["Sr", "8c", 0.1098, 0.0094, 0], ["Co", "4a", 0, 0, 0.4979], ["Co", "4b", 0.25, 0.5624, 0.0354], ["O", "4b", 0.25, 0.6185, 0.3901], ["O", "8c", 0.0043, 0.7486, 0.2494], ["O", "8c", 0.1436, 0.0311, 0.4878]], "relaxed_in": "r²SCAN+U (U = 2.3 eV on Co)", "starting_structure": "a measured one from the Crystallography Open Database"}, "ground_state": {"method": "r²SCAN+U", "program": "dft", "energy_above_hull_meV_per_atom": 28, "magnetic_order": "ferrimagnetic", "kind_of_order_is_decided_in_this_method": false}, "notes_on_the_results": {"notes": ["The plasma frequency is 1.82 eV along b, 1.74 along c and 0.26 along a, with a root mean square of 1.46.", "The resistivity times λ is 44.2 × 10⁻¹⁶ Ω m² along b, 58.6 along c and 413 along a, with a harmonic mean of 71.2.", "The mean plasma frequency is 0.43 eV for the majority spin and 1.39 eV for the minority spin, which add in squares. In these sums the two spins have 0.34 and 0.04 states per eV and atom, with root-mean-square velocities of 0.52 and 5.23 × 10⁵ m/s. With one relaxation time, the current's spin polarisation is 83%, in favour of the minority spin.", "The remaining notes are on the crystal's structure and ground state.", "Another structure of this formula, one from the Materials Project in space group Pnma, lies 26 meV per atom below the crystal.", "The magnetic order is undecided, since the lowest states are too close to rank with confidence.", "The crystal comes out as a metal with its U, which suits insulators: a U favours moments, and an order of charges or orbitals that would open a gap can be missed."]}, "run_times": {"this_property": ["r²SCAN+U single point with band energies, 8 runs (18 atoms, 392 k-points, spin-polarised): from 1.9 min (bands at 59 k-points) to 3.5 min (bands at 512 k-points) on 16 vCPUs (AMD EPYC), summing to 23 min.", "BoltzTraP2, band interpolation and Boltzmann transport, 4 runs (18 atoms, 7 bands): from 6 s (59 irreducible k-points) to 9 s (1,024 irreducible k-points) on 4 vCPUs (AMD EPYC), summing to 27 s.", "Together these used 6.1 vCPU-hours."]}}